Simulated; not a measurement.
{"formula": "ZnCO3", "space_group": "R-3c", "property": "relaxed structure and ground state", "method": {"name": "LDA", "program": "dft", "in_general": "The crystal is relaxed with density functional theory in a plane-wave PAW code, using LDA, the local density approximation, with spin. DFT starts from a learned potential's guess (PET-MAD or PET-OMat) where that lies near the starting structure, and from the starting structure too where the guess goes far. A few collinear magnetic orders are tried wherever a moment survives, and the relaxation keeps the starting symmetry unless such an order lowers it. All this is at 0 K, for perfectly ordered crystals, without zero-point energy, spin–orbit coupling, a Hubbard U or long-range dispersion forces.", "caveats": ["Its PAW files were made for PBE, and in tests two programs' LDA formation energies typically differed by 0.01 eV per atom, and by 0.02 in oxides."]}, "structure": {"cell": {"a": 4.606, "c": 14.549}, "sites": [["Zn", "6b", 0, 0, 0], ["C", "6a", 0, 0, 0.25], ["O", "18e", 0.278, 0, 0.25]], "relaxed_in": "LDA", "starting_structure": "a measured one from the Crystallography Open Database", "before_relaxation": {"space_group": "R-3c", "cell": {"a": 4.653, "c": 15.025}, "sites": [["Zn", "6b", 0, 0, 0], ["C", "6a", 0, 0, 0.25], ["O", "18e", 0.2764, 0, 0.25]]}}, "values": {"volume_Å3_per_atom": 8.91, "density_g_per_cm3": 4.67, "formation_energy_eV_per_atom": -1.719, "band_gap_eV": 3.7, "least_direct_gap_eV": 4.66, "magnetic_order": "none"}, "measured": ["Measured at an unlisted temperature: a = 4.653 Å and c = 15.025 Å (American Mineralogist 46, 1283, 1961; COD 9000099). The relaxed volume is 5.1% smaller. In the measured cell, the relaxed fractional coordinates put every atom within 0.01 Å of its measured place."], "notes_on_the_results": {"notes": ["Relaxed ZnCO₃: space group R-3c, 10 atoms in the primitive cell, 8.91 Å³ per atom, 4.67 g/cm³", "Neighbours: Zn has 6 O at 2.07 Å [ZnO₆ octahedron]. C has 3 O at 1.28 Å. O has 1 C at 1.28 Å and 2 Zn at 2.07 Å. The shortest Zn–Zn distance is 3.60 Å.", "Formation energy: −1.719 eV per atom, from hcp Zn (space group P6_3/mmc), graphite (space group P6_3/mmc) and O₂ molecules.", "Magnetism: no moments survive from a start with parallel spins.", "Band gap (LDA): 3.70 eV, indirect, from the zone-boundary point k = (0, 0.5, 1) to a point near k = (0, 0, 1.1). The least direct gap is 4.66 eV, at a point near k = (0, 0, 0.73). Here k is in the reciprocal axes of the conventional cell."]}, "run_times": {"this_calculation": ["LDA single point, 2 runs (10 atoms): 3 s (100 k-points, spin-polarised) and 3 s (448 k-points) on 4 vCPUs (AMD EPYC).", "LDA relaxation (10 atoms, 100 k-points, 5 steps): 5 s on 4 vCPUs (AMD EPYC).", "LDA single point with band energies, 3 runs (10 atoms, 100 k-points): from 2 s (bands at 40 k-points) to 3 s (bands at 91 k-points) on 4 vCPUs (AMD EPYC), summing to 7 s.", "Together these used 72 vCPU-seconds."]}}